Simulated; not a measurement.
{"formula": "CaCd4F10", "space_group": "I4/mmm", "property": "effective masses", "method": {"name": "r²SCAN without spin–orbit coupling or phonons, as the bare bands' conductivity masses, averaged over each edge's carriers at 300 K", "program": "The DFT code and BoltzTraP2 26.3.1", "known_error": "We have no test on bands as narrow as its holes', whose masses depend strongly on the functional, and whose real carriers often hop as small polarons, while in our tests the electrons' masses of 12 semiconductors were 8% off HSE06's."}, "notes": ["A carrier's mass is the harmonic mean over directions.", "The distance to the next band is the least at one k-point, among the states within 0.1 eV of the edge.", "Coordinates of k are in the reciprocal axes of the conventional cell.", "The remaining notes are on the crystal's structure and ground state.", "The gap of a halide in r²SCAN is typically 25 to 35% too narrow, by our tests."], "structure": {"cell": {"a": 3.818, "c": 26.994}, "sites": [["Ca", "2a", 0, 0, 0], ["Cd", "4e", 0, 0, 0.2002], ["Cd", "4e", 0, 0, 0.3994], ["F", "4d", 0, 0.5, 0.25], ["F", "8g", 0, 0.5, 0.0504], ["F", "8g", 0, 0.5, 0.1503]], "relaxed_in": "r²SCAN", "starting_structure": "a calculated one from the Alexandria database"}, "values": {"electron_mass_mₑ": 0.5, "electron_masses_by_direction_mₑ": {"in the ab plane": 0.44, "along c": 0.72}, "electron_density_of_states_mass_mₑ": 0.5, "effective_density_of_conduction_states_at_300_K_per_cm3": 8.9e+18, "conduction_bottom_at": "Γ", "distance_to_the_next_conduction_band_eV": 0.95, "hole_mass_mₑ": 3.5, "hole_masses_by_direction_mₑ": {"in the ab plane": 2.5, "along c": 15}, "hole_density_of_states_mass_mₑ": 5.1, "effective_density_of_valence_states_at_300_K_per_cm3": 2.9e+20, "valence_top_at": "zone-boundary point k = (0.5, 0.5, 0)", "distance_to_the_next_valence_band_eV": 0.03}, "ground_state": {"method": "r²SCAN", "program": "dft", "energy_above_hull_meV_per_atom": 1, "magnetic_order": "none"}, "run_times": {"this_property": ["r²SCAN single point with band energies, 3 runs (15 atoms, 49 k-points): from 8 s (bands at 1 k-point) to 14 s (bands at 35 k-points) on 4 vCPUs (Intel Xeon), summing to 31 s.", "r²SCAN single point with band energies, 4 runs (15 atoms, 49 k-points): from 9 s (bands at 150 k-points) to 32 s (bands at 320 k-points) on 16 vCPUs, summing to 82 s.", "BoltzTraP2, band interpolation and Boltzmann transport (15 atoms, 10 bands, 344 irreducible k-points): 14 s on 4 vCPUs (AMD EPYC).", "Together these used 25 vCPU-minutes."]}}